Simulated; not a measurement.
{"material": "amorphous HfTiO₄ on GaP", "family": "amorphous insulators on silicon, germanium and other cubic channels", "design": {"channel": "GaP", "host": "Ti", "guest": "Hf", "share": 0.5, "nitrogen": 0}, "what": "one periodic stack of amorphous HfTiO₄ and GaP(001), with two interfaces", "formula": "Ga48Hf20Ti20O92P40", "method": "A stack is periodic, with two abrupt interfaces on GaP(001), and has no native oxide, interlayer, hydrogen or fixed charge. Both of the channel's faces end in Ga. The insulator has just enough extra anions to take the electrons of the faces' cut bonds. The insulator was melted and quenched between the faces by the learned potential PET-MAD, with every mass set to 25 u, under restraints that keep the channel whole, its back bonds free of anions, the anions apart and the film unpolarised. Then r²SCAN relaxed it for up to about eight steps at one k-point, with the channel's inner planes held, and lined up the two sides by the potentials at their atoms. The insulator's edges are medians over 6 cells of the glass alone, which PET-MAD quenched and r²SCAN relaxed. They are from PBE0 with 1/ε∞ of exact exchange, in one snapshot of PET-MAD's zero-point and 300 K vibrations. The channel's edges are HSE06's at r²SCAN's lattice, with the valence edge raised as spin–orbit coupling raises r²SCAN's. The code is our DFT code, but for the channel's lattice and spin–orbit shift and the glass's ε∞, which are VASP's.", "check_against_measurements": {"summary": "This method failed its check, against internal photoemission from one group on 12 channels and photoemission from seven groups on silicon. Between channels, a change in the insulator's conduction edge over the channel's valence edge was 0.68 eV off (root mean square), where 0.5 was allowed and predicting no change gives 0.70. A change of insulator was 0.69 eV off for electrons, against 0.64, and 0.87 for holes, against 0.92. Without silica, both were about twice as far off as predicting no change. Against internal photoemission, the conduction edges of insulators other than silica lay 0.5 eV too low on silicon, on average, and 0.5 eV too high on germanium. Barriers for holes were 0.7 eV too high on average, and Al₂O₃'s and HfO₂'s on silicon 0.9 to 2.3 eV too high. Nine of the alloy channels weren't compared, SiGe among them. The channel's gap, which the barrier for electrons subtracts, is unchecked, as are the density, the permittivity and the bonds.", "properties": {}}, "caveats": ["The potential feels no long-range field, and it sets where the ions near the interface end up, and so the interface's dipole. Melting eight pairs again in r²SCAN moved their mean barriers by up to 0.7 eV, and the standard errors leave that out.", "A stack has a gap if r²SCAN gives it over 0.3 eV at its one k-point. The others are averaged in, and the mean is unsound if they are the majority.", "By our own rule, a cell is partly crystallised if its cations' strongest Bragg peak is over half a perfect crystal's. Glassy ones have 0.15 to 0.4 of it, and some lie between.", "The hybrid's gaps of these glasses can miss those of real films by about 2 eV either way. Silica's is 9.9 eV against a measured 8.9 (Afanas'ev and Stesmans, 2000)."], "this_stack": {"electron_barrier_ev": 0.486, "hole_barrier_ev": 2.406, "r2scan_gap_at_one_k_point_ev": 1.854}, "mean_of_all_stacks": {"electron_barrier_ev": 0.524, "hole_barrier_ev": 2.368, "percent_with_a_gap": 100.0}, "partly_crystallised": false, "strongest_bragg_peak_of_the_cations": 0.225, "mean_atom_of_the_channel_faces": {"bonds_to_insulator_anions": 1.938, "bonds_to_insulator_cations": 0.125, "bonds_along_the_face": 0.0, "share_with_under_four_bonds": 0.062}, "largest_force_left_ev_angstrom": 0.157, "quench_ps": 13.8, "structure_from_learned_potential": {"lattice_angstrom": [[10.9, 0.0, 0.0], [0.0, 10.9, 0.0], [0.0, 0.0, 30.742]], "sites_fractional": [["Ga", 0.9765, 0.9656, 0.4501], ["Ga", 0.2537, 0.2892, 0.4553], ["Ga", 0.9738, 0.488, 0.4361], ["Ga", 0.2602, 0.7652, 0.4442], ["Ga", 0.4762, 0.9844, 0.4394], ["Ga", 0.7601, 0.2521, 0.4397], ["Ga", 0.4711, 0.4724, 0.4325], ["Ga", 0.7435, 0.7703, 0.4444], ["P", 0.124, 0.3754, 0.4002], ["P", 0.3585, 0.1336, 0.4055], ["P", 0.1212, 0.8753, 0.4009], ["P", 0.37, 0.6282, 0.3979], ["P", 0.6259, 0.37, 0.3972], ["P", 0.8813, 0.1162, 0.4006], ["P", 0.6212, 0.8826, 0.3955], ["P", 0.8623, 0.6336, 0.3992], ["Ga", 0.0008, 0.2456, 0.3558], ["Ga", 0.2458, 0.0028, 0.3569], ["Ga", 0.9999, 0.7501, 0.3556], ["Ga", 0.2466, 0.4991, 0.3543], ["Ga", 0.493, 0.2428, 0.356], ["Ga", 0.7524, 0.0033, 0.3542], ["Ga", 0.5005, 0.7502, 0.354], ["Ga", 0.748, 0.5013, 0.3541], ["P", 0.125, 0.125, 0.3102], ["P", 0.375, 0.375, 0.3102], ["P", 0.125, 0.625, 0.3102], ["P", 0.375, 0.875, 0.3102], ["P", 0.625, 0.125, 0.3102], ["P", 0.875, 0.375, 0.3102], ["P", 0.625, 0.625, 0.3102], ["P", 0.875, 0.875, 0.3102], ["Ga", 0.0, 0.0, 0.2659], ["Ga", 0.25, 0.25, 0.2659], ["Ga", 0.0, 0.5, 0.2659], ["Ga", 0.25, 0.75, 0.2659], ["Ga", 0.5, 0.0, 0.2659], ["Ga", 0.75, 0.25, 0.2659], ["Ga", 0.5, 0.5, 0.2659], ["Ga", 0.75, 0.75, 0.2659], ["P", 0.125, 0.375, 0.2216], ["P", 0.375, 0.125, 0.2216], ["P", 0.125, 0.875, 0.2216], ["P", 0.375, 0.625, 0.2216], ["P", 0.625, 0.375, 0.2216], ["P", 0.875, 0.125, 0.2216], ["P", 0.625, 0.875, 0.2216], ["P", 0.875, 0.625, 0.2216], ["Ga", 0.0, 0.25, 0.1773], ["Ga", 0.25, 0.0, 0.1773], ["Ga", 0.0, 0.75, 0.1773], ["Ga", 0.25, 0.5, 0.1773], ["Ga", 0.5, 0.25, 0.1773], ["Ga", 0.75, 0.0, 0.1773], ["Ga", 0.5, 0.75, 0.1773], ["Ga", 0.75, 0.5, 0.1773], ["P", 0.125, 0.125, 0.133], ["P", 0.375, 0.375, 0.133], ["P", 0.125, 0.625, 0.133], ["P", 0.375, 0.875, 0.133], ["P", 0.625, 0.125, 0.133], ["P", 0.875, 0.375, 0.133], ["P", 0.625, 0.625, 0.133], ["P", 0.875, 0.875, 0.133], ["Ga", 0.0002, 0.9942, 0.0897], ["Ga", 0.2563, 0.2504, 0.0909], ["Ga", 0.9994, 0.4971, 0.0856], ["Ga", 0.2536, 0.7466, 0.0899], ["Ga", 0.5061, 0.9951, 0.0904], ["Ga", 0.748, 0.2547, 0.089], ["Ga", 0.4993, 0.5014, 0.0859], ["Ga", 0.7541, 0.7452, 0.085], ["P", 0.146, 0.3804, 0.0451], ["P", 0.3742, 0.1156, 0.0505], ["P", 0.1174, 0.8562, 0.0486], ["P", 0.3792, 0.6372, 0.0397], ["P", 0.6208, 0.3696, 0.0414], ["P", 0.8821, 0.1323, 0.048], ["P", 0.6379, 0.887, 0.0411], ["P", 0.8685, 0.6138, 0.0359], ["Ga", 0.0418, 0.2243, 0.0091], ["Ga", 0.2308, 0.0007, 0.0119], ["Ga", 0.0172, 0.7258, 0.9951], ["Ga", 0.2376, 0.5254, 0.9951], ["Ga", 0.5032, 0.2206, 0.0032], ["Ga", 0.7528, 0.0375, 0.9986], ["Ga", 0.4752, 0.8079, 0.0016], ["Ga", 0.7305, 0.4908, 0.9902], ["O", 0.245, 0.5071, 0.5484], ["O", 0.4235, 0.933, 0.8754], ["O", 0.9471, 0.2648, 0.7311], ["Ti", 0.6542, 0.8591, 0.7637], ["O", 0.0016, 0.4737, 0.8922], ["Ti", 0.9383, 0.3307, 0.9148], ["O", 0.5155, 0.9128, 0.8036], ["O", 0.7462, 0.6871, 0.6189], ["O", 0.1911, 0.7315, 0.7497], ["O", 0.1103, 0.0875, 0.9819], ["Ti", 0.7499, 0.6084, 0.7441], ["O", 0.2965, 0.9906, 0.6168], ["O", 0.6084, 0.5957, 0.6884], ["O", 0.5718, 0.2719, 0.9139], ["O", 0.6235, 0.6519, 0.7788], ["O", 0.9296, 0.6802, 0.5616], ["O", 0.8489, 0.8743, 0.4721], ["Ti", 0.9092, 0.5501, 0.8369], ["O", 0.8685, 0.6259, 0.7836], ["Ti", 0.9039, 0.3945, 0.5219], ["Ti", 0.58, 0.4317, 0.6948], ["O", 0.7515, 0.7717, 0.7192], ["Hf", 0.4649, 0.6236, 0.9193], ["Ti", 0.6816, 0.0928, 0.6442], ["O", 0.709, 0.1864, 0.4899], ["O", 0.5053, 0.7871, 0.943], ["O", 0.1857, 0.9559, 0.9122], ["O", 0.07, 0.4929, 0.7459], ["Hf", 0.3288, 0.8179, 0.6071], ["Hf", 0.4091, 0.0657, 0.8274], ["O", 0.2366, 0.2746, 0.6022], ["O", 0.8557, 0.3912, 0.6464], ["O", 0.0574, 0.0248, 0.4986], ["O", 0.6489, 0.1316, 0.5898], ["O", 0.7687, 0.9238, 0.6365], ["Ti", 0.3214, 0.8732, 0.919], ["O", 0.343, 0.9077, 0.98], ["O", 0.2333, 0.0705, 0.8136], ["O", 0.5229, 0.8255, 0.7231], ["O", 0.4529, 0.7514, 0.6503], ["O", 0.7353, 0.8507, 0.8193], ["Hf", 0.206, 0.5716, 0.782], ["O", 0.8678, 0.0803, 0.823], ["O", 0.2897, 0.7119, 0.9058], ["O", 0.6111, 0.5403, 0.9485], ["O", 0.8309, 0.0741, 0.9444], ["O", 0.7851, 0.4559, 0.5534], ["Ti", 0.5261, 0.8198, 0.5115], ["Hf", 0.6395, 0.7829, 0.664], ["O", 0.018, 0.3228, 0.9627], ["O", 0.6596, 0.8709, 0.5508], ["Ti", 0.1068, 0.3372, 0.7427], ["O", 0.8611, 0.3749, 0.4613], ["O", 0.1719, 0.7189, 0.4901], ["Ti", 0.8154, 0.3003, 0.6912], ["O", 0.3245, 0.5012, 0.9409], ["O", 0.777, 0.572, 0.8707], ["O", 0.6494, 0.2608, 0.6749], ["Hf", 0.8701, 0.536, 0.6054], ["O", 0.9624, 0.8552, 0.9643], ["O", 0.3869, 0.61, 0.7585], ["Ti", 0.3619, 0.3028, 0.7182], ["Hf", 0.1767, 0.5524, 0.89], ["O", 0.3151, 0.9249, 0.7282], ["Hf", 0.2209, 0.1394, 0.6441], ["O", 0.098, 0.0476, 0.6879], ["O", 0.6197, 0.1217, 0.9739], ["O", 0.3138, 0.5611, 0.8369], ["O", 0.3757, 0.2753, 0.9707], ["O", 0.7986, 0.404, 0.9442], ["O", 0.0859, 0.608, 0.834], ["Hf", 0.0055, 0.9947, 0.9281], ["O", 0.6227, 0.7124, 0.4824], ["O", 0.445, 0.1629, 0.7637], ["O", 0.9987, 0.6063, 0.647], ["Hf", 0.36, 0.7422, 0.7131], ["Ti", 0.8978, 0.9218, 0.8233], ["Hf", 0.6778, 0.4228, 0.8907], ["Ti", 0.1768, 0.3634, 0.5578], ["O", 0.3959, 0.8492, 0.4649], ["O", 0.424, 0.7775, 0.5544], ["O", 0.9361, 0.2357, 0.5384], ["O", 0.3801, 0.1518, 0.6835], ["O", 0.877, 0.3974, 0.8216], ["O", 0.1723, 0.7329, 0.5888], ["O", 0.1192, 0.6154, 0.9646], ["Ti", 0.0003, 0.0895, 0.5477], ["O", 0.5112, 0.3868, 0.7482], ["O", 0.7265, 0.231, 0.7627], ["O", 0.986, 0.876, 0.6081], ["O", 0.3862, 0.3827, 0.469], ["O", 0.3446, 0.178, 0.8761], ["O", 0.2217, 0.7723, 0.6677], ["Hf", 0.119, 0.8965, 0.7304], ["O", 0.9627, 0.8975, 0.8745], ["O", 0.01, 0.5181, 0.4935], ["O", 0.6176, 0.4115, 0.8211], ["O", 0.0201, 0.4482, 0.5704], ["Hf", 0.6857, 0.0597, 0.5319], ["O", 0.8449, 0.1283, 0.6652], ["Ti", 0.9618, 0.0014, 0.6513], ["O", 0.6548, 0.9843, 0.8898], ["Hf", 0.8863, 0.2376, 0.7941], ["O", 0.4909, 0.4711, 0.8803], ["O", 0.5662, 0.1669, 0.835], ["O", 0.9923, 0.8473, 0.6864], ["Hf", 0.4953, 0.5572, 0.8137], ["O", 0.0066, 0.9103, 0.7785], ["O", 0.0531, 0.0965, 0.6086], ["Hf", 0.1065, 0.6266, 0.5369], ["Ti", 0.0684, 0.7482, 0.64], ["O", 0.6542, 0.0066, 0.7422], ["O", 0.786, 0.2571, 0.8838], ["O", 0.1963, 0.2824, 0.6951], ["Hf", 0.1665, 0.2032, 0.8525], ["O", 0.0769, 0.2647, 0.7997], ["O", 0.2193, 0.3709, 0.8803], ["O", 0.2695, 0.382, 0.7646], ["O", 0.8558, 0.0037, 0.5525], ["Hf", 0.4716, 0.0222, 0.718], ["Ti", 0.5868, 0.2666, 0.7891], ["Hf", 0.39, 0.328, 0.9116], ["O", 0.1792, 0.2712, 0.5085], ["O", 0.5609, 0.9833, 0.6613], ["Hf", 0.8224, 0.8245, 0.5786], ["O", 0.4229, 0.4013, 0.6755], ["Ti", 0.5846, 0.8641, 0.8567], ["Ti", 0.6858, 0.1376, 0.9122], ["O", 0.5447, 0.9938, 0.4955], ["O", 0.0269, 0.1762, 0.8922], ["O", 0.5333, 0.6961, 0.8606], ["O", 0.7518, 0.4431, 0.7229]]}, "structure_after_r2scan": {"lattice_angstrom": [[10.9, 0.0, 0.0], [0.0, 10.9, 0.0], [0.0, 0.0, 30.742]], "sites_fractional": [["Ga", 0.9761, 0.9764, 0.4487], ["Ga", 0.2617, 0.2919, 0.4542], ["Ga", 0.9813, 0.4903, 0.4386], ["Ga", 0.2616, 0.7673, 0.4453], ["Ga", 0.4799, 0.9816, 0.4402], ["Ga", 0.7662, 0.2565, 0.4395], ["Ga", 0.4789, 0.4822, 0.4343], ["Ga", 0.7412, 0.7759, 0.4433], ["P", 0.1276, 0.3785, 0.4001], ["P", 0.3638, 0.1339, 0.4064], ["P", 0.121, 0.8764, 0.4019], ["P", 0.3712, 0.6313, 0.3982], ["P", 0.6299, 0.3751, 0.3982], ["P", 0.8843, 0.1218, 0.3987], ["P", 0.6215, 0.8849, 0.3938], ["P", 0.8673, 0.6364, 0.4016], ["Ga", 0.0047, 0.2502, 0.3551], ["Ga", 0.2473, 0.004, 0.3574], ["Ga", 0.0013, 0.7512, 0.3557], ["Ga", 0.2496, 0.5013, 0.3544], ["Ga", 0.4963, 0.2458, 0.3567], ["Ga", 0.7547, 0.0056, 0.3535], ["Ga", 0.5007, 0.7507, 0.3535], ["Ga", 0.7516, 0.5047, 0.3547], ["P", 0.125, 0.125, 0.3102], ["P", 0.375, 0.375, 0.3102], ["P", 0.125, 0.625, 0.3102], ["P", 0.375, 0.875, 0.3102], ["P", 0.625, 0.125, 0.3102], ["P", 0.875, 0.375, 0.3102], ["P", 0.625, 0.625, 0.3102], ["P", 0.875, 0.875, 0.3102], ["Ga", 0.0, 0.0, 0.2659], ["Ga", 0.25, 0.25, 0.2659], ["Ga", 0.0, 0.5, 0.2659], ["Ga", 0.25, 0.75, 0.2659], ["Ga", 0.5, 0.0, 0.2659], ["Ga", 0.75, 0.25, 0.2659], ["Ga", 0.5, 0.5, 0.2659], ["Ga", 0.75, 0.75, 0.2659], ["P", 0.125, 0.375, 0.2216], ["P", 0.375, 0.125, 0.2216], ["P", 0.125, 0.875, 0.2216], ["P", 0.375, 0.625, 0.2216], ["P", 0.625, 0.375, 0.2216], ["P", 0.875, 0.125, 0.2216], ["P", 0.625, 0.875, 0.2216], ["P", 0.875, 0.625, 0.2216], ["Ga", 0.0, 0.25, 0.1773], ["Ga", 0.25, 0.0, 0.1773], ["Ga", 0.0, 0.75, 0.1773], ["Ga", 0.25, 0.5, 0.1773], ["Ga", 0.5, 0.25, 0.1773], ["Ga", 0.75, 0.0, 0.1773], ["Ga", 0.5, 0.75, 0.1773], ["Ga", 0.75, 0.5, 0.1773], ["P", 0.125, 0.125, 0.133], ["P", 0.375, 0.375, 0.133], ["P", 0.125, 0.625, 0.133], ["P", 0.375, 0.875, 0.133], ["P", 0.625, 0.125, 0.133], ["P", 0.875, 0.375, 0.133], ["P", 0.625, 0.625, 0.133], ["P", 0.875, 0.875, 0.133], ["Ga", 0.9989, 0.9939, 0.0893], ["Ga", 0.2565, 0.2497, 0.0908], ["Ga", 0.9983, 0.4976, 0.0859], ["Ga", 0.2534, 0.746, 0.0898], ["Ga", 0.5065, 0.9948, 0.0901], ["Ga", 0.7479, 0.2529, 0.0884], ["Ga", 0.4994, 0.4997, 0.0857], ["Ga", 0.7523, 0.7466, 0.0849], ["P", 0.1425, 0.3771, 0.0449], ["P", 0.3731, 0.1137, 0.0495], ["P", 0.1155, 0.8538, 0.0482], ["P", 0.3766, 0.6339, 0.0391], ["P", 0.616, 0.3635, 0.0404], ["P", 0.878, 0.1277, 0.0461], ["P", 0.6352, 0.8868, 0.0397], ["P", 0.8667, 0.6136, 0.0361], ["Ga", 0.0397, 0.2198, 0.0089], ["Ga", 0.2294, 0.998, 0.0113], ["Ga", 0.0181, 0.7209, 0.9945], ["Ga", 0.2338, 0.5193, 0.995], ["Ga", 0.5001, 0.213, 0.9995], ["Ga", 0.7487, 0.0356, 0.9943], ["Ga", 0.4704, 0.805, 0.001], ["Ga", 0.7275, 0.4885, 0.9917], ["O", 0.2643, 0.5103, 0.5514], ["O", 0.4291, 0.9186, 0.8756], ["O", 0.9583, 0.2504, 0.7305], ["Ti", 0.6667, 0.8423, 0.7627], ["O", 0.9958, 0.4713, 0.8933], ["Ti", 0.9343, 0.3245, 0.9142], ["O", 0.5249, 0.8921, 0.8029], ["O", 0.7589, 0.6539, 0.619], ["O", 0.2059, 0.7489, 0.758], ["O", 0.1086, 0.083, 0.9808], ["Ti", 0.7531, 0.5848, 0.7444], ["O", 0.3099, 0.974, 0.6236], ["O", 0.6243, 0.5694, 0.6903], ["O", 0.5625, 0.263, 0.9113], ["O", 0.6265, 0.6302, 0.7791], ["O", 0.9434, 0.6698, 0.5638], ["O", 0.8302, 0.9046, 0.4708], ["Ti", 0.91, 0.5313, 0.8362], ["O", 0.8729, 0.6035, 0.7834], ["Ti", 0.9281, 0.3789, 0.5229], ["Ti", 0.5962, 0.4006, 0.6919], ["O", 0.7634, 0.7466, 0.7203], ["Hf", 0.457, 0.6184, 0.9203], ["Ti", 0.6964, 0.0668, 0.6364], ["O", 0.7225, 0.1726, 0.4867], ["O", 0.5049, 0.778, 0.9435], ["O", 0.1918, 0.9749, 0.9051], ["O", 0.0758, 0.4895, 0.7475], ["Hf", 0.3388, 0.8024, 0.6093], ["Hf", 0.4153, 0.0431, 0.826], ["O", 0.262, 0.258, 0.6], ["O", 0.8936, 0.3693, 0.645], ["O", 0.0649, 0.0258, 0.4972], ["O", 0.6792, 0.0968, 0.5809], ["O", 0.7312, 0.89, 0.6344], ["Ti", 0.3149, 0.8729, 0.9168], ["O", 0.3372, 0.9039, 0.9775], ["O", 0.2372, 0.0347, 0.8071], ["O", 0.5393, 0.8193, 0.7197], ["O", 0.4696, 0.7407, 0.6502], ["O", 0.7426, 0.8305, 0.8195], ["Hf", 0.2051, 0.5764, 0.7833], ["O", 0.8461, 0.0778, 0.8307], ["O", 0.2823, 0.7099, 0.9061], ["O", 0.6055, 0.5325, 0.949], ["O", 0.8304, 0.0669, 0.9412], ["O", 0.81, 0.4413, 0.5539], ["Ti", 0.5336, 0.8089, 0.5111], ["Hf", 0.6496, 0.7395, 0.6646], ["O", 0.0181, 0.313, 0.961], ["O", 0.6819, 0.8419, 0.5449], ["Ti", 0.1152, 0.3341, 0.7411], ["O", 0.8764, 0.3686, 0.4631], ["O", 0.1756, 0.7194, 0.4919], ["Ti", 0.835, 0.2851, 0.6881], ["O", 0.3172, 0.4916, 0.9399], ["O", 0.7708, 0.5503, 0.8667], ["O", 0.6718, 0.2571, 0.668], ["Hf", 0.893, 0.5208, 0.6063], ["O", 0.9752, 0.8493, 0.9613], ["O", 0.389, 0.6011, 0.7595], ["Ti", 0.3617, 0.3196, 0.7128], ["Hf", 0.1708, 0.5413, 0.8909], ["O", 0.3347, 0.9225, 0.7257], ["Hf", 0.2424, 0.1329, 0.6455], ["O", 0.1255, 0.0626, 0.696], ["O", 0.615, 0.1153, 0.969], ["O", 0.3097, 0.5519, 0.8378], ["O", 0.3689, 0.2602, 0.9668], ["O", 0.7976, 0.4027, 0.9458], ["O", 0.0832, 0.6007, 0.8346], ["Hf", 0.0046, 0.9951, 0.9276], ["O", 0.6167, 0.7014, 0.4765], ["O", 0.4681, 0.1325, 0.7703], ["O", 0.0053, 0.6019, 0.6518], ["Hf", 0.3695, 0.7389, 0.7156], ["Ti", 0.8921, 0.9236, 0.826], ["Hf", 0.6708, 0.4167, 0.895], ["Ti", 0.2022, 0.3615, 0.5589], ["O", 0.3971, 0.8501, 0.4661], ["O", 0.4304, 0.7721, 0.555], ["O", 0.946, 0.217, 0.542], ["O", 0.381, 0.1596, 0.6918], ["O", 0.8936, 0.3741, 0.8213], ["O", 0.1702, 0.7404, 0.5917], ["O", 0.115, 0.6058, 0.964], ["Ti", 0.0183, 0.0744, 0.55], ["O", 0.5237, 0.347, 0.7423], ["O", 0.7345, 0.2179, 0.7658], ["O", 0.9722, 0.8601, 0.6238], ["O", 0.3918, 0.3869, 0.4683], ["O", 0.3498, 0.1727, 0.8677], ["O", 0.2475, 0.7241, 0.6677], ["Hf", 0.1495, 0.9283, 0.7468], ["O", 0.9726, 0.8942, 0.8737], ["O", 0.0255, 0.5128, 0.4958], ["O", 0.6025, 0.3934, 0.8211], ["O", 0.0443, 0.4367, 0.5717], ["Hf", 0.7232, 0.0276, 0.5214], ["O", 0.8581, 0.0983, 0.6656], ["Ti", 0.9972, 0.9999, 0.66], ["O", 0.6627, 0.9576, 0.892], ["Hf", 0.8996, 0.2152, 0.7937], ["O", 0.4852, 0.4648, 0.8816], ["O", 0.5849, 0.1377, 0.8414], ["O", 0.0498, 0.8536, 0.6964], ["Hf", 0.4936, 0.5478, 0.8157], ["O", 0.9952, 0.9416, 0.7801], ["O", 0.0768, 0.0772, 0.6124], ["Hf", 0.121, 0.6242, 0.5396], ["Ti", 0.0828, 0.7403, 0.6486], ["O", 0.6748, 0.9895, 0.7418], ["O", 0.7795, 0.2564, 0.8863], ["O", 0.1971, 0.302, 0.6896], ["Hf", 0.1684, 0.1784, 0.8514], ["O", 0.0918, 0.2383, 0.7969], ["O", 0.2091, 0.354, 0.8791], ["O", 0.276, 0.3787, 0.7634], ["O", 0.8858, 0.974, 0.5552], ["Hf", 0.4926, 0.0183, 0.7179], ["Ti", 0.5952, 0.2426, 0.7931], ["Hf", 0.3813, 0.3199, 0.9086], ["O", 0.1862, 0.2789, 0.508], ["O", 0.5521, 0.0283, 0.6584], ["Hf", 0.8287, 0.8059, 0.5831], ["O", 0.4362, 0.4084, 0.6712], ["Ti", 0.5947, 0.8472, 0.857], ["Ti", 0.6747, 0.13, 0.9046], ["O", 0.5613, 0.9787, 0.4943], ["O", 0.0214, 0.1721, 0.8887], ["O", 0.5318, 0.6832, 0.8618], ["O", 0.7688, 0.4214, 0.7205]]}, "definitions": "The barrier for holes is the channel's valence edge less the insulator's, and that for electrons is the insulator's conduction edge less the channel's. By our own rule, the glass's valence edge passes over one filled level for every 20 anions, which in oxides usually puts it 0.2 to 0.7 eV under the highest, and with nitrogen can put it further. Its conduction edge passes over up to as many empty levels that are spread over fewer than ten atoms.", "run_times": ["r²SCAN and HSE06 on the channel's crystal in our DFT code (8 atoms): 15 s on 16 vCPUs (AMD EPYC).", "melt, quench and vibrations of the glass with PET-MAD, 6 runs (102 atoms): 2,140 to 2,190 s each on 4 vCPUs (AMD EPYC).", "r²SCAN relaxation of the glass in our DFT code, 6 runs (102 atoms): 198 to 529 s each on 16 vCPUs (AMD EPYC, Intel Xeon).", "levels of the glass in our DFT code, once with HSE06 and twice with dielectric-dependent PBE0, 6 runs (102 atoms): 435 to 1,007 s each on 16 vCPUs (AMD EPYC, Intel Xeon).", "melt and quench of the insulator on the channel with PET-MAD, 10 runs (220 atoms): 542 to 1,390 s each on 16 vCPUs (AMD EPYC, Intel Xeon).", "r²SCAN relaxation of the stack in our DFT code, 10 runs (220 atoms): 219 to 603 s each on 16 vCPUs (AMD EPYC, Intel Xeon)."]}